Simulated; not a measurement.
{"formula": "V3Te4", "space_group": "C2/m", "property": "Bader charges", "method": {"name": "r²SCAN, with Bader's analysis of the density", "program": "our DFT code", "known_error": "In our tests on over 100 crystals, our DFT code's and VASP's mean charges of an element differed by 0.01 e in the median, and by about 0.3 e at most, in perchlorates, where our DFT code's match a calculation with all the electrons."}, "notes": ["A Bader charge is not an oxidation state: in a salt it's usually smaller, and in an alloy it also counts how the atoms share the space.", "Our own script averages the atoms' charges, and gives any maximum of the density on a bond between two like atoms of a non-metal or metalloid to those atoms.", "Electrons between the atoms, as in an electride, count as an atom's unless the density has a maximum there.", "The values leave out spin–orbit coupling.", "The remaining notes are on the crystal's structure and ground state.", "r²SCAN can give a metal moments that are too large, or that the real one lacks, and can choose the wrong order.", "r²SCAN's large moments on V made several metals' volumes over 5% too large in our tests."], "caution": "The crystal's structure or ground state is in some doubt; see the notes after the results.", "values": {"mean_charges_e": {"V": 1.13, "Te": -0.84}, "mean_basin_volumes_Å3": {"V": 12.4, "Te": 33.6}}, "structure": {"cell": {"a": 14.044, "b": 3.995, "c": 6.932, "beta": 118.02}, "sites": [["V", "2a", 0, 0, 0], ["V", "4i", 0.2567, 0, 0.2873], ["Te", "4i", 0.1134, 0, 0.4518], ["Te", "4i", 0.3647, 0, 0.0253]], "relaxed_in": "r²SCAN", "starting_structure": "a measured one from the Crystallography Open Database"}, "ground_state": {"method": "r²SCAN", "program": "our DFT code", "energy_above_hull_meV_per_atom": 0, "magnetic_order": "ferromagnetic", "kind_of_order_is_decided_in_this_method": false}, "notes_on_the_results": {"notes": ["The remaining notes are on the crystal's structure and ground state.", "Its volume ends 10% larger and its cell's b ends 8% longer than in the measured structure from which it began, which is beyond the usual error.", "Learned potentials relaxed some other structures of this formula and put them higher, and DFT didn't calculate them, so one may still be lower.", "The magnetic order is undecided, since the lowest states are too close to rank with confidence."]}, "run_times": {"this_property": ["Our DFT code, r²SCAN single point with Bader charges (7 atoms, 640 k-points, spin-polarised): 22 s on 16 vCPUs (AMD EPYC)."]}}